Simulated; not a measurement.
{"formula": "TiNbVMo", "space_group": "F-43m", "property": "Bader charges", "method": {"name": "r²SCAN, with Bader's analysis of the density", "program": "our DFT code", "known_error": "In our tests on over 100 crystals, our DFT code's and VASP's mean charges of an element differed by 0.01 e in the median, and by about 0.3 e at most, in perchlorates, where our DFT code's match a calculation with all the electrons."}, "notes": ["A Bader charge is not an oxidation state: in a salt it's usually smaller, and in an alloy it also counts how the atoms share the space.", "Our own script averages the atoms' charges, and gives any maximum of the density on a bond between two like atoms of a non-metal or metalloid to those atoms.", "Electrons between the atoms, as in an electride, count as an atom's unless the density has a maximum there.", "The remaining notes are on the crystal's structure and ground state.", "A non-collinear magnetic order, of which none was calculated, may be lower.", "r²SCAN can give a metal moments that are too large, or that the real one lacks, and can choose the wrong order."], "caution": "The crystal's structure or ground state is in some doubt; see the notes after the results.", "values": {"mean_charges_e": {"Ti": 1.07, "Nb": 0.1, "V": 0.2, "Mo": -1.37}, "mean_basin_volumes_Å3": {"Ti": 11.1, "Nb": 17.6, "V": 14.0, "Mo": 22.2}}, "structure": {"cell": {"a": 6.379}, "sites": [["Ti", "4a", 0, 0, 0], ["Nb", "4b", 0.5, 0.5, 0.5], ["V", "4c", 0.25, 0.25, 0.25], ["Mo", "4d", 0.75, 0.75, 0.75]], "relaxed_in": "r²SCAN", "starting_structure": "a calculated one from the Alexandria database"}, "ground_state": {"method": "r²SCAN", "program": "our DFT code", "energy_above_hull_meV_per_atom": 27, "magnetic_order": "antiferromagnetic"}, "notes_on_the_results": {"notes": ["The remaining notes are on the crystal's structure and ground state.", "In its magnetic order, a distortion strains the crystal by up to 1.1% and shifts atoms by up to 0.01 Å, which is averaged out in the structure that is given."]}, "run_times": {"this_property": ["Our DFT code, r²SCAN single point with Bader charges (8 atoms, 864 k-points, spin-polarised): 20 s on 16 vCPUs (AMD EPYC)."]}}